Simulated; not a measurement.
{"property": "capture of carriers at a defect's level", "host": "α-Al₂O₃", "formula": "Al2O3", "space_group": "R-3c", "defect": "Ir on a site of Al", "symbol": "Ir_Al", "level": "(-3/-4)", "series": ["Capture at the levels of Ir_Al in α-Al₂O₃", "Capture at the (-3/-4) level of Ir_Al in α-Al₂O₃, alone and with a neighbouring defect", "Capture at the (-3/-4) level of defects on a site of Al in α-Al₂O₃", "Capture at the (-3/-4) level of Ir on a cation's site, in several hosts"], "method": "Every value is calculated by DFT, and not measured, in our plane-wave PAW DFT code. Each is under its method's name: the screened hybrid HSE06; DD-r²SCAN, which is r²SCAN with a share of 1/ε∞ = 0.322 of unscreened exact exchange; the middle-range hybrid HISS; or plain r²SCAN, whose gap is too narrow. The cell has 190 sites, on r²SCAN's lattice, with one mean-value k-point and smooth cutoffs centred on 510 eV (HSE06 and HISS) and 570 eV (DD-r²SCAN and r²SCAN). Each charge's start came from a search of many sites, shapes and spins in r²SCAN and HSE06. HSE06 relaxed those starts. To find two states that a downhill path joins, one charge's structure is then given the other charge and relaxed. Each method relaxed both states at those spins, and followed each along the line through the minima, with closed shells kept unpolarised. Lower electronic states were searched for at both minima's structures, and not at the other points. The points take a looser SCF tolerance than the default, which moved a test's energy by under 0.2 meV. Where the carrier leaves its orbital on the defect, the difference of the two curves is extended as a straight line. Levels have Kumagai and Oba's correction (Phys. Rev. B 89, 195205), and count from that method's own band edges. The ions beyond the cell are added, as a second vibration that a point charge displaces, to the relaxation energies, Huang–Rhys factors, light, barriers and cross-sections. Cross-sections follow Alkauskas, Yan and Van de Walle (Phys. Rev. B 90, 075202), on each method's anharmonic curves. All take HSE06's electron–phonon coupling with the bands within 26 meV of the edge, uncorrected for the cell's charge, and a point charge's Sommerfeld factor at HSE06's harmonic mean mass. That analysis is by our own code. There is no spin–orbit coupling, dispersion term, vibrational entropy or narrowing of the gap by vibrations.", "lab_check": {"result": "This kind missed most of the marks that were set before it was compared with measurements. Only its levels passed. The figures are HSE06's, mostly for Si, Ge and GaN, and no gate oxide or silicon nitride was checked.", "levels": "Passed in HSE06 and DD-r²SCAN, and missed in the other two. 55 of 57 were found, and missed by 0.13 eV on average (10% of the gap), and by up to 0.67. DD-r²SCAN's missed by 0.13, HISS's by 0.18 and r²SCAN's by 0.28. Differences within a host missed by 0.14 eV, which is 90% of their mean size, though those over 0.2 eV had the right sign in 93% of pairs. The only three in oxides (Ga₂O₃ and ZnO) were all about 0.4 eV too shallow (34 to 71% of their depth). HSE06's gaps of GaN and AlN are 8% too narrow, and the other hybrids' 5 to 16% too wide. Oxides' gaps may be further off.", "relaxation_energies": "Missed. 20 were too large by 0.17 eV on average (53% of the measured mean), as an offset and not a factor, and the other hybrids' were larger still. In GaN about 0.07 eV of that comes from how the measured ones are defined. Changes within a host were good to 28%, and those over 0.1 eV had the right sign in 96% of pairs. Ten phonon energies were 37% too low, largely as they leave out the ions beyond the cell.", "light": "Missed. All 16 energies were too low, by 0.45 eV on average (17%; DD-r²SCAN's missed by 12% and HISS's by 11%) and by up to 1.3 in ZnO, though changes over 0.2 eV within a host all had the right sign. Ten widths in GaN were within 11% on average, but their order was unreliable.", "cross_sections": "Missed badly. 30 of 44 got a value. The 16 that release under three times their relaxation energy were off by a median factor of 10, and by up to 10⁵. The other 14 were off by a median factor of about 6,000, and by up to 10¹⁰ or more, nearly all too low, as were all 7 at attractive centres.", "barriers": "Missed. The cross-sections' own had a value for only 11, which missed by 0.02 eV on average, or as much as their size. Of the 16 classical barriers on the curves, 8 were under 0.1 eV, and the rest were 0.12 to 2.3 eV. So a high barrier or a small cross-section here doesn't show that the real capture is slow."}, "known_error": "A random sample, of 69 levels of 25 defects, was repeated in HSE06 in a cell about twice as large, at one k-point. In gaps over 2 eV the levels moved by 0.3% of the gap on average, the relaxation energies by 1.5% of their mean and the barriers by 5% of theirs. In narrower gaps those were 1.3%, 7% and 27%, the last mostly in a few cases. Cross-sections typically moved under twofold, but at worst by over 10⁵ (in Ge). By the later, fuller set of those repeats, about one in nine distances between the minima, and one in seven Huang–Rhys factors, moved by 10% or more. Searching 26 crossings in all coordinates changed their barriers by about 20% of their mean, and lowered 5 by over 0.1 eV. In a small cell, VASP's HSE06 repeated 172 sums of the two relaxation energies to 0.3% of their mean in the wider gaps, and to 0.5% in the narrower. In one more it ended in another electronic state, and was 55% higher. A barrier that rests on an extended curve is rough. Searching 47 defects again, with three times the random moves, found a state that was over 0.1 eV lower at 5 of their 154 stable charges (3%), all in oxides.", "definitions": "Q is the mass-weighted distance along the straight line from the higher charge's minimum (x = 0) to the lower's (x = 1). A charge's relaxation energy is its energy at the other's structure above its own minimum. Its phonon energy is from the cell's curvature along Q about that minimum, and its Huang–Rhys factor counts the phonons in its relaxation. A barrier on the curves is the least classical energy at which the two states meet, with the carrier at its band's edge. Tunnelling or a crossing off the line can make a real activation energy far lower, and a repulsive centre's field adds to it. Marcus's is (released − λ)²/4λ, for the mean relaxation energy λ, where the two are within twofold. A capture is inverted if it releases more than the final charge's relaxation energy. Light's energies are vertical ones, between the level and that band's edge. They're given where they lie in the gap and both charges keep the carrier on the defect, and don't show that it glows. A width is at half height, for a Gaussian. It takes one vibration along the line for all those in the cell, and so is narrower than they would give wherever soft and stiff ones both take part. A cross-section is for direct capture by many phonons alone, into one final structure, and is the coefficient over √(3kT/m), with the density-of-states mass. It leaves out capture through excited or hydrogen-like states, other vibrations, Auger capture and light, so a real one can be far larger. The carrier is taken to be in its band, though many oxides trap holes by themselves. A host's atom between the sites, with an empty site beside it, has sometimes just swung aside by about 1 Å, with its bonds whole. A small v is a vacancy.", "notes_with_values_in_HSE06_unless_they_name_another_method": ["Some of these results are doubtful; see the notes after them."], "band_gap_eV": {"HSE06": 8.11, "DD-r²SCAN": 10.15, "HISS": 9.45, "r²SCAN": 7.15}, "level_above_valence_band_eV": {"HSE06": 6.42, "DD-r²SCAN": 7.68, "HISS": 7.27, "r²SCAN": 5.6}, "distance_between_the_minima_u½Å": {"HSE06": 8.52, "DD-r²SCAN": 8.96, "HISS": 8.88, "r²SCAN": 8.47}, "longest_move_of_an_atom_Å": {"HSE06": 0.98, "DD-r²SCAN": 1.0, "HISS": 1.01, "r²SCAN": 0.97}, "part_of_each_relaxation_energy_from_ions_beyond_the_cell_eV": 0.39, "states": [{"charge": -3, "net_spin_μB": 1, "structure_in_HSE06": "One Ir lies 0.86 Å from a 6-fold site of Al, with 4 O at 1.98 to 2.55 Å and 2 Al at 2.34 to 2.56 Å. Of the host's other atoms, these have drawn apart: O–Al from 1.97 to 2.60 Å, O–Al from 1.97 to 2.63 Å and Al–O from 1.97 to 2.66 Å.", "relaxation_energy_eV": {"HSE06": 1.92, "DD-r²SCAN": 2.08, "HISS": 2.07, "r²SCAN": 1.81}, "phonon_energy_meV": {"HSE06": 29, "DD-r²SCAN": 32, "HISS": 31, "r²SCAN": 28}, "Huang_Rhys_factor": {"HSE06": 56.0, "DD-r²SCAN": 57.0, "HISS": 57.0, "r²SCAN": 54.0}}, {"charge": -4, "net_spin_μB": 0, "structure_in_HSE06": "One O lies between the sites, with 3 Al at 1.76 to 2.16 Å, 1 Ir at 1.95 Å and 1 O at 2.20 Å. One Ir lies 0.95 Å from a 6-fold site of Al, with 4 O at 1.95 to 2.46 Å and 3 Al at 2.33 to 2.50 Å. A 4-fold site of O is empty, 1.23 Å from the O and 1.07 Å from the Ir. Those two atoms are 1.95 Å apart. Of the host's other atoms, these have drawn apart: O–Al from 1.97 to 2.83 Å, O–Al from 1.97 to 2.64 Å and Al–O from 1.97 to 2.82 Å.", "relaxation_energy_eV": {"HSE06": 1.86, "DD-r²SCAN": 1.92, "HISS": 1.97, "r²SCAN": 1.84}, "phonon_energy_meV": {"HSE06": 37, "DD-r²SCAN": 43, "HISS": 42, "r²SCAN": 36}, "Huang_Rhys_factor": {"HSE06": 43.0, "DD-r²SCAN": 39.0, "HISS": 41.0, "r²SCAN": 44.0}}], "electron_capture": {"reaction": "Ir_Al(-3) + e⁻ → Ir_Al(-4)", "centre": "repulsive", "energy_released_eV": {"HSE06": 1.69, "DD-r²SCAN": 2.47, "HISS": 2.18, "r²SCAN": 1.55}, "barrier_on_the_curves_eV": {"HSE06": 0.02, "HISS": 0.03, "r²SCAN": 0.05}, "Marcus's_barrier_eV": {"HSE06": 0.01, "DD-r²SCAN": 0.03, "HISS": 0.0, "r²SCAN": 0.01}, "emitted_light_eV": {"DD-r²SCAN": 0.55, "HISS": 0.21}, "absorbed_light_that_frees_the_carrier_eV": {"HSE06": 3.62, "DD-r²SCAN": 4.55, "HISS": 4.25, "r²SCAN": 3.36}, "doubts_on_the_cross_section": "A point charge overstates the repulsion of so heavy or weakly screened a carrier.", "direct_multiphonon_cross_section_at_300_K_cm²": {"HSE06": 9.9e-19, "DD-r²SCAN": 6.2e-20, "HISS": 5.4e-19, "r²SCAN": 5.4e-19}, "its_range_among_the_hybrids_in_decades": 1.2, "in_HSE06": {"coupling_eV_per_u½Å": 0.037, "coupling_taken_at": "Ir_Al(-4)", "Sommerfeld_factor_at_300_K": 7.3e-06, "coefficient_at_300_K_cm³_per_s": 1.9e-11, "cross_section_cm²": {"150 K": 2.8e-20, "450 K": 4.8e-18}, "its_activation_energy_near_300_K_eV": 0.11}}, "hole_capture": {"reaction": "Ir_Al(-4) + h⁺ → Ir_Al(-3)", "centre": "attractive", "energy_released_eV": {"HSE06": 6.42, "DD-r²SCAN": 7.68, "HISS": 7.27, "r²SCAN": 5.6}, "barrier_on_the_curves_eV": {"HSE06": "over 2.5", "DD-r²SCAN": "over 2.5", "HISS": "over 2.5", "r²SCAN": "over 2.5"}, "Marcus's_barrier_eV": {"HSE06": "over 2.5", "DD-r²SCAN": "over 2.5", "HISS": "over 2.5", "r²SCAN": 1.95}, "emitted_light_eV": {"HSE06": 4.5, "DD-r²SCAN": 5.6, "HISS": 5.2, "r²SCAN": 3.79}, "its_width_at_0_K_eV": {"HSE06": 0.54, "DD-r²SCAN": 0.53, "HISS": 0.53, "r²SCAN": 0.53}, "absorbed_light_that_frees_the_carrier_eV": {"DD-r²SCAN": 9.6, "HISS": 9.24}, "doubts_on_the_cross_section": "In HSE06 the capture releases over three times its relaxation energy, where one vibration gives far too little, and other routes usually take over. An attractive centre often captures much faster through its hydrogen-like states.", "direct_multiphonon_cross_section_at_300_K_cm²": {"HSE06": "under 1e-24", "DD-r²SCAN": "under 1e-24", "HISS": "under 1e-24", "r²SCAN": "under 1e-24"}, "in_HSE06": {"coupling_eV_per_u½Å": 0.0043, "coupling_taken_at": "Ir_Al(-3)", "Sommerfeld_factor_at_300_K": 61.0}}, "agreement_between_methods": {"the_level_lies": {"in the gap's upper half": "HSE06, DD-r²SCAN, HISS and r²SCAN"}, "the_lower_barrier_on_the_curves_is": {"the electron's": "HSE06, DD-r²SCAN, HISS and r²SCAN"}, "the_electron's_capture_is": {"not inverted": "HSE06 and r²SCAN", "inverted": "DD-r²SCAN and HISS"}, "the_hole's_capture_is": {"inverted": "HSE06, DD-r²SCAN, HISS and r²SCAN"}, "range_of_λ_among_the_hybrids_as_percent_of_its_mean": 6}, "atoms_in_HSE06": {"orbital_that_takes_the_carrier": "By Löwdin's projections at x = 0.44 and one k-point, which can make like atoms differ, it has 61% on Ir1 (mostly d), 9% on O3 (mostly p) and 7% on O4 (mostly p), and 1% on the half of the atoms that is furthest from the defect.", "bonds_and_near_distances_that_change_most_Å_from_-3_to_-4": ["Al5–O2 3.294 → 1.903", "O2–Al4 1.949 → 2.933", "Al5–O5 1.991 → 2.463", "O6–Al5 1.957 → 2.379", "Al3–O2 1.894 → 2.159", "O3–Ir1 2.250 → 2.463"], "columns": "atom | place at x = 0, in Å from the defect's middle | move to x = 1, in Å | moments at x = 0 and 1, in μB | Bader charges likewise", "nearest_atoms": ["Ir1 | 0.00 0.00 0.00 | -0.15 -0.39 -0.08 | 0.68 0.00 | -0.24 -0.98", "O1 | -0.41 1.94 0.05 | -0.02 -0.30 0.11 | 0.02 0.00 | -1.60 -1.61", "O2 | -0.68 -1.88 0.01 | 0.57 -0.36 -0.71 | 0.02 0.00 | -1.60 -1.52", "O3 | 2.24 -0.16 0.12 | 0.05 0.01 -0.01 | 0.09 0.00 | -1.63 -1.68", "Al1 | 0.32 -0.02 2.32 | 0.00 -0.12 -0.13 | 0.00 0.00 | 2.51 2.51", "Al2 | -1.97 1.34 0.93 | -0.10 0.03 0.02 | 0.04 0.00 | 2.57 2.58", "Al3 | -1.95 -1.41 -1.31 | -0.04 0.05 0.02 | 0.01 0.00 | 2.59 2.55", "O4 | -2.75 -0.19 0.08 | -0.21 0.15 0.10 | 0.07 0.00 | -1.73 -1.74", "Al4 | -2.02 -1.48 1.36 | 0.02 0.18 -0.03 | 0.01 0.00 | 2.58 2.52", "Al5 | 0.39 -2.80 -2.97 | -0.09 0.15 0.46 | 0.00 0.00 | 2.58 2.58", "O5 | 1.85 -2.83 -4.31 | 0.06 0.02 -0.05 | 0.00 0.00 | -1.73 -1.72", "O6 | -0.34 -4.07 -4.27 | -0.02 -0.01 -0.03 | 0.00 0.00 | -1.73 -1.72"]}, "curves_in_HSE06": {"columns": "x | Q in u½Å | the cell's energy in eV above its own minimum, of Ir_Al(-3) | of Ir_Al(-4). Brackets mark a point that the curve leaves out, as one charge's electrons are changing their state there or before it, and a dash one that wasn't obtained.", "points": ["-0.44 | -3.75 | 2.656 | 4.269", "-0.35 | -2.97 | 1.447 | 3.080", "-0.25 | -2.12 | 0.638 | 2.268", "-0.16 | -1.39 | 0.240 | 1.843", "0.00 | 0.00 | 0.000 | 1.470", "0.11 | 0.95 | 0.072 | 1.375", "0.22 | 1.89 | 0.237 | 1.301", "0.33 | 2.84 | 0.436 | 1.193", "0.44 | 3.79 | 0.633 | 1.028", "0.56 | 4.73 | 0.806 | 0.811", "0.67 | 5.68 | 0.950 | 0.560", "0.78 | 6.63 | 1.082 | 0.308", "0.89 | 7.57 | 1.248 | 0.096", "1.00 | 8.52 | 1.530 | 0.000", "1.14 | 9.73 | 2.307 | 0.280", "1.20 | 10.23 | 2.872 | 0.639", "1.27 | 10.86 | 3.970 | 1.464", "1.34 | 11.41 | 5.426 | 2.678"]}, "host_crystal": {"primitive_cell_Å": ["-4.7596 0.0000 0.0000", "2.3798 -4.1219 0.0000", "-2.3798 1.3740 4.3321"], "supercell_matrix": [[-2, -3, -1], [0, 2, -1], [3, 0, -1]], "nearest_image_Å": 12.7, "means_over_directions_in_r²SCAN": {"optical_permittivity": 3.1, "static_permittivity": 10.1, "mean_longitudinal_optical_phonon_meV": 108}, "masses_of_one_band_and_valley_in_HSE06": {"electron": {"density_of_states": 0.38, "harmonic_mean": 0.38}, "hole": {"density_of_states": 2.1, "harmonic_mean": 0.9}}}, "notes_on_the_results": {"notes_with_values_in_HSE06_unless_they_name_another_method": ["Ir_Al(-3) is never the lowest charge (a negative U), by at least 0.42 eV: -1 and -4 are equal at 6.84 eV from the valence band's edge.", "In HSE06, DD-r²SCAN, HISS and r²SCAN the charge correction of Ir_Al(-4) is large or fits poorly, so the level is less sure.", "In HSE06, DD-r²SCAN, HISS and r²SCAN an atom moves by over 0.6 Å, so one straight vibration describes the change only roughly."]}, "run_times": ["HSE06 relaxation and search for lower electronic states in our DFT code, 3 runs (190 atoms): 19 to 39 s each on one H100.", "HSE06 in our DFT code: both charges' relaxations, the points of both curves, and the searches for lower electronic states (190 atoms): 205 s on one H100.", "HSE06 relaxation of the perfect supercell, and band edges in the primitive cell, in our DFT code (190 atoms): 22 s on one H200.", "HSE06 electron–phonon couplings with the band edges in our DFT code (190 atoms): 118 s on one H100.", "DD-r²SCAN in our DFT code: both charges' relaxations, the points of both curves, and the searches for lower electronic states (190 atoms): 316 s on one H100.", "DD-r²SCAN relaxation of the perfect supercell, and band edges in the primitive cell, in our DFT code (190 atoms): 15 s on one H100.", "HISS in our DFT code: both charges' relaxations, the points of both curves, and the searches for lower electronic states (190 atoms): 337 s on one H100.", "HISS relaxation of the perfect supercell, and band edges in the primitive cell, in our DFT code (190 atoms): 28 s on one H200.", "r²SCAN in our DFT code: both charges' relaxations, the points of both curves, and the searches for lower electronic states (190 atoms): 898 s on 32 vCPUs (AMD EPYC).", "r²SCAN relaxation of the perfect supercell, and band edges in the primitive cell, in our DFT code (190 atoms): 20 s on 32 vCPUs (Intel Xeon)."]}